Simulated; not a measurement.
{"formula": "Zr5Os4Ag", "space_group": "P4/mmm", "property": "vacancy", "of": {"defect": "Ag vacancy", "ends_as": "Os on Ag's site beside a vacancy of Os", "charge": 0}, "method": {"name": "r²SCAN supercell, relaxed in a fixed cell", "program": "dft", "known_error": "In 25 pure metals the vacancy's energy was 0.3 eV from the measured one on average and up to 1.1 eV off; no alloy or metallic compound was checked, and of magnetic compounds only two oxides, whose O vacancies were 0.3 and 0.9 eV too high."}, "notes": ["It is in a supercell of 90 atoms that repeats every 9.8 Å.", "In the compound the chemical potential of Ag is at most its element's, and wherever it is lower, the vacancy costs less by as much.", "The values leave out spin–orbit coupling."], "caution": "Some of these results are doubtful; see the notes after them.", "structure": {"cell": {"a": 3.258, "c": 17.035}, "sites": [["Zr", "1a", 0, 0, 0], ["Zr", "2g", 0, 0, 0.1931], ["Zr", "2g", 0, 0, 0.3868], ["Os", "2h", 0.5, 0.5, 0.0967], ["Os", "2h", 0.5, 0.5, 0.2914], ["Ag", "1d", 0.5, 0.5, 0.5]], "relaxed_in": "r²SCAN", "starting_structure": "a calculated one from the Alexandria database"}, "values": {"formation_energy_with_its_atom_put_in_its_element_eV": 0.56, "the_same_with_no_atom_moved_eV": 1.14, "element_as": "fcc Ag (space group Fm-3m)", "change_of_net_moment_muB": 0.0}, "ground_state": {"method": "r²SCAN", "program": "dft", "energy_above_hull_meV_per_atom": 25, "magnetic_order": "none"}, "notes_on_the_results": {"notes": ["The energy with no atom moved is rough, since it adds the gain by relaxing as found on the relaxation's coarser k-points.", "Relaxing moves the nearest atoms: 8 Zr by 0.08 Å inwards; 4 Ag by 0.05 Å outwards; 2 Os by 0.07 to 3.54 Å inwards. One Os atom moves into the empty site and leaves its own, so the defect is an antisite beside a vacancy of Os. The distances that shorten by 0.4 Å or more, to under 3.6 Å, are 4 Os–Zr from 5.95 to 2.93 Å, 4 Ag–Os from 4.82 to 3.30 Å and 1 Os–Os from 7.11 to 3.48 Å.", "A learned potential (PET-OMat) gave DFT its first guess, and found no other low minimum by pushing the atoms around this vacancy. The potential also relaxed nearby atoms of other elements into the empty site. Only its lowest result was a further starting structure for DFT, with one Os moved in from 3.6 Å away. That led to the lowest form. A form with the site still empty could persist behind a barrier, which wasn't calculated. Such a search can miss a still lower form. Also relaxed: the same site from its first guess, 0.45 eV higher (its largest move is Ag's 0.07 Å)."]}, "run_times": {"this_property": ["The learned potential PET-OMat, relaxations of a supercell with a vacancy (89 atoms, 1 defect position): 24 s on 16 vCPUs (Intel Xeon).", "r²SCAN relaxation in a fixed cell (89 atoms, 18 k-points, 4 steps): 42 s on 16 vCPUs (AMD EPYC).", "r²SCAN single point, 4 runs (89 atoms): from 42 s (18 k-points) to 3.4 min (100 k-points) on 16 vCPUs, summing to 7.0 min.", "r²SCAN single point, 2 runs (10 atoms): 24 s (162 k-points) and 66 s (900 k-points) on 4 vCPUs (Intel Xeon).", "r²SCAN relaxation in a fixed cell, 2 runs (18 k-points, 4 steps): 4.9 min (90 atoms) and 5.4 min (89 atoms) on 16 vCPUs (Intel Xeon).", "r²SCAN single point, 3 runs (89 atoms): from 4.1 min (18 k-points, spin-polarised) to 8.7 min (100 k-points) on 16 vCPUs (Intel Xeon), summing to 21 min.", "Together these used 11 vCPU-hours.", "Its runs, timed or not, include those on the perfect crystal, but not any shared ones behind its element's energy.", "Besides those, the learned potential PET-OMat, relaxations with an atom of another element moved into the empty site: 13 min on 16 vCPUs (Intel Xeon), for 64 vacancies at once."]}}